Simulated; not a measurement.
{"formula": "Cu3SbS4", "space_group": "Pmn2_1", "property": "point defect", "of": {"defect": "interstitial H"}, "method": {"name": "HSE06 supercell at one k-point, with the atoms held where r²SCAN left them after a search in PBEsol, and corrected for its size", "program": "VASP 6.6.1, with our DFT code for the band gap and the permittivities, our DFT code for the step to the valence-band top, and pydefect 0.10.1 for the correction", "known_error": "Hydrogen's levels were 0.09 eV from measured ones on average in eight semiconductors; those tests had no host whose gap r²SCAN closes. Any check of this hybrid's levels against measurement, here or in the notes, used r²SCAN's step from the supercell's highest filled level to the valence-band top. None was repeated with the hybrid's own step, which is used here. That step is calculated in our DFT code, and is taken to be the same in VASP."}, "notes": ["Charges from +1 to −1 were calculated, in a supercell of 64 atoms whose images lie 11.8 Å apart. There, at one mean-value k-point, away from Γ, VASP relaxed twelve defect structures with PBEsol, and then, with r²SCAN, the best at each charge that the defect held. A relaxation stops, often at its first step in the second functional, once it is predicted to gain under 4 meV more in the first or 8 meV in the second, and that gain is counted. One that runs out of steps may have up to 50 meV left. The size correction (after Kumagai and Oba) uses a static permittivity of 19 to 26 by axis, from our DFT code's perturbation theory with r²SCAN. That functional gives this crystal next to no gap, so the permittivity is a rough one, from a coarse k-mesh that avoids the points of high symmetry.", "Only its likeliest places were calculated, so a lower one may have been missed. Only the nearest neighbours are listed, so longer bonds may be left out.", "The values leave out spin–orbit coupling.", "The remaining notes are on the crystal's structure and ground state.", "A real form can lie above another if it is made at high pressure or temperature. DFT can also misrank two forms, as r²SCAN puts rutile above anatase, and hcp Co above bcc.", "r²SCAN puts Cu's and Ag's filled d levels too high, so such a compound's gap is typically 0.6 to 1.1 eV too narrow, and can close."], "caution": "Some of these results are doubtful; see the notes after them.", "values": {"host_band_gap_eV": 0.47, "stable_charges": [0, -1], "further_charges_may_be_stable": true, "transition_levels": [{"charges": "0/-1", "above_valence_band_eV": null, "below_conduction_band_eV": null}]}, "structure": {"cell": {"a": 7.551, "b": 6.544, "c": 6.266}, "sites": [["Cu", "2a", 0, 0.1664, 0], ["Cu", "4b", 0.2514, 0.3316, 0.499], ["Sb", "2a", 0, 0.8333, 0.5026], ["S", "2a", 0, 0.1802, 0.6356], ["S", "2a", 0, 0.8324, 0.1145], ["S", "4b", 0.2388, 0.3428, 0.1352]], "relaxed_in": "r²SCAN", "starting_structure": "a calculated one from the Materials Project"}, "ground_state": {"method": "r²SCAN", "program": "our DFT code", "energy_above_hull_meV_per_atom": 21, "magnetic_order": "none"}, "notes_on_the_results": {"notes": ["VASP then ran HSE06 on three of the defect's structures and on the perfect cell, with the atoms held. Those are the states that were stable in r²SCAN or might become so, and the hybrid hasn't tested any other charge. The valence-band top is the perfect cell's highest level, moved by HSE06's own step from its k-point to the true top, and the gap of 0.5 eV is HSE06's by our DFT code. The step from the perfect cell's highest filled level to the valence-band top is 0.22 eV, by two HSE06 runs in our DFT code on r²SCAN's structures: the perfect supercell at its one k-point, and the crystal's own cell on a k-mesh. Having only one k-point shifts that level, usually downwards through the exact exchange, and counting the step from it cancels that error.", "As the Fermi level rises through the gap, the defect's charge goes from 0 to −1. (0/−1) isn't settled: at a charge of 0, not every starting structure settled in the search for a distortion that traps its hole. It isn't known whether the defect can turn positive.", "Counting from the valence-band top, the study from r²SCAN's energies, in the same gap, has (0/−1) not settled.", "At a charge of −1, it has 1 S at 1.37 Å, and one S atom has moved 0.7 Å towards it.", "In HSE06 some of the charge is in a band at a charge of 0, so that state is left out.", "At a charge of −1, HSE06 leaves a force of 0.8 eV/Å, net of any in the perfect cell, on an atom, so that state might gain up to some tenths of an eV by relaxing.", "In r²SCAN the lowest state at a charge of −1 came from the proton's own structure, and lies 0.70 eV below the best from the other starting structures.", "These further numbers aren't settled. A state at a charge of 0 isn't counted, since some of the charge is in a band. If it is counted, then by HSE06's own states, at 0 and −1, (0/−1) lies 0.00 eV inside the valence band. The energy of so spread a hole depends on the cell. At its one k-point, the perfect crystal's highest filled level lies 0.22 eV below the valence-band top, and the hole gains up to 0.11 eV by exchange with itself.", "The study in r²SCAN has this doubt. By a count of its electrons it could be a donor, but no run at a positive charge gave a state that is counted. r²SCAN's valence band lies above HSE06's, and may cover a donor level. So any level near that band may be wrong, and a positive charge may be stable.", "The remaining notes are on the crystal's structure and ground state.", "Another structure of this formula, a measured one (COD 9011133) in space group I-42m, lies 7 meV per atom below the crystal."]}, "run_times": {"this_property": ["Our DFT code, r²SCAN single point (16 atoms, 36 k-points): 13 s on 4 vCPUs (AMD EPYC).", "Our DFT code, HSE06 single point with band energies, 2 runs (16 atoms, 54 k-points, bands at 4 k-points): 3.1 to 3.6 min each on 16 vCPUs (AMD EPYC).", "Our DFT code, HSE06 single point (16 atoms, 54 k-points): 1.7 min on 16 vCPUs (AMD EPYC).", "Our DFT code, r²SCAN single point with band energies (16 atoms, 64 k-points, bands at 4 k-points): 17 s on 4 vCPUs (AMD EPYC).", "Our DFT code, r²SCAN DFPT permittivity and Born charges with their ground state (16 atoms, 36 k-points): 4.6 min on 16 vCPUs (AMD EPYC).", "Our DFT code, r²SCAN DFPT Γ-point phonons with their ground state (16 atoms, 36 k-points): 47 min on 16 vCPUs (AMD EPYC).", "pydefect, finite-size charge corrections, 15 runs: 2 to 3 s each on 4 vCPUs (AMD EPYC), summing to 40 s.", "Our DFT code, HSE06 single point of the perfect supercell for the step to the valence-band top (64 atoms, 1 k-point): 12 s on 16 vCPUs (Intel Xeon).", "Our DFT code, HSE06 single point with band edges for the step to the valence-band top (16 atoms, 64 k-points): 19 s on 16 vCPUs (Intel Xeon).", "Its runs, timed or not, include those on the perfect crystal, and the semilocal search for the defect's structures."]}}